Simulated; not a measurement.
{"step": "Mo(C6H6)* → Mo(cyclo[CCHCHCHCHCH])* + H*", "abbreviations": {"C6H6": "benzene, C6H6"}, "face": "Mo(111)", "about": "Part of a network of reactions for the thermal atomic layer deposition of Mo on itself. The slab was cut from the crystal at rev-vdW-DF2's lattice (a = 3.149 Å), and is 9.7 Å thick, with its lowest 50% of atoms held. In rev-vdW-DF2 its surface energy is 8% above that of the lowest face that was tried, (110). In rev-vdW-DF2's tests of this slab with Cl, CO and an adatom, a finer k-mesh than the energies' moved an energy of adsorption by up to 0.03 eV (1.5%), a wider cell (where the site was the same) by 0.010 eV (0.6%), and more held layers by 0.06 eV (3.7%), where the percentages are of those energies' mean size.", "method": "Plane-wave PAW DFT in our DFT code. rev-vdW-DF2 made the structures and vibrations, from starts that learned potentials proposed, and r²SCAN+rVV10, optB88-vdW and RPBE are single points on those structures. optB88-vdW is close kin to rev-vdW-DF2, so their agreement shows little, and RPBE has no dispersion, so it binds large fragments too weakly. A star marks what is adsorbed. Each fragment is alone in its cell on a clean face, where a film that grows is crowded and rough. Energies are electronic, with no zero-point energy unless they say so. The slab is Mo84, with its lowest 42 atoms held, in a cell of 1.20 nm² by 27.5 Å, with a dipole correction. Its k-mesh is 2×2 shifted for structures and 3×3 shifted for energies, which are extrapolated from a Gaussian smearing of 0.2 eV. Each energy had a search for lower electronic states. rev-vdW-DF2's also tested for a magnet, and the other methods have spin only where it found one. Wavenumbers are with the slab held still, so by the reduced mass the stretch of a bond to one of its atoms is too low, by up to about half where that atom is much the lighter. Reactants and products are each at their lowest found, and apart, from runs that aren't among those timed here. Atoms count as bonded within 1.22 times the sum of their covalent radii plus 0.1 Å, and hollows of different stacking aren't told apart.", "search": "The learned potential PET-MAD began 18 scans and 40 guesses with the bonds half made, and refined the lowest, which it also tried at 24 other places. Another learned potential climbed from 32 copies of the lowest tops. DFT tried 1 of the lowest paths, and a lower one may exist. Moves between sites and conformers are taken to be faster than the step. One calculator jumped between all these structures, which is the likely cause of any warning on its trajectory's energy.", "known_errors": ["Against 15 barriers of small molecules on Ru, Rh, Ir and NiAl, derived from measurements (three are those of functionals that match molecular beams, one of them RPBE), the mean absolute error was 0.41 eV (46% of the mean size) in rev-vdW-DF2, 0.50 (55%) in r²SCAN+rVV10, 0.35 (39%) in optB88-vdW and 0.16 (18%) in RPBE. On average rev-vdW-DF2 put the 7 from the gas 0.56 eV (77%) too low, the 5 splittings on the surface 0.29 eV (31%) too low and the 3 recombinations 0.28 eV (22%) too high. In rev-vdW-DF2, 29 differences between them of over 0.2 eV (0.87 on average) were 58% off, and 86% had the right sign. So rev-vdW-DF2 missed our pass mark (0.2 eV and 25%, with differences under 50% off and 85% right in sign). RPBE met it. Trends between faces are barely tested. No measured case had a halogen, a precursor or a large ligand, or was on Mo or a silicide.", "In all 26 whole reactions that were checked against tabulated enthalpies (of metal halides, carbonyls and RuO₄), all four methods put the way from the gaseous precursor to the film too far uphill, by a mean 1.6 to 1.9 eV a molecule (47% to 57% of the mean size). Their spread doesn't show this error, and how it's shared among the steps is unknown.", "A random 162 steps were searched again on PET-MAD alone, about three times as hard and from another seed. In rev-vdW-DF2 its top was over 0.1 eV lower (about 14% of a typical barrier) in 24, and that much higher in 11. Only 10 of the lower ones were converged saddles that lead to the products, and those were at most 0.5 eV lower.", "As a test of the program alone, VASP made r²SCAN+rVV10 single points on the same structures for 1099 steps of smaller fragments without spin. Its barriers differed from our DFT code's by a mean 0.004 eV (0.6% of their mean size), and by at most 0.03."], "outcome": "The top is a saddle that was converged on DFT's forces, with a negative curvature along its mode. DFT relaxations from its two sides gave the structures before and after it. Those could stop at 0.05 eV/Å, so either may be a shelf and no true minimum.", "top_above_the_reactants_eV": {"rev-vdW-DF2": 0.82, "r²SCAN+rVV10": 0.86, "optB88-vdW": 0.94, "RPBE": 1.28, "range": "0.46 eV, 47% of their mean size (0.12 eV without RPBE)"}, "reaction_energy_eV": {"rev-vdW-DF2": -0.16, "r²SCAN+rVV10": -0.26, "optB88-vdW": -0.06, "RPBE": 0.25, "range": "0.51 eV, 279% of their mean size (0.20 eV without RPBE)", "signs": "differ, but only by RPBE's"}, "rates": {"about": "By transition-state theory, at kT/h over the highest in free energy of the top and the two sides, with no tunnelling, diffusion or count of equivalent paths. Where two fragments meet, a constant is per site, and is to be multiplied by both coverages. The adsorbate's atoms vibrate harmonically on a rigid slab, with imaginary modes and those under 50 cm⁻¹ raised to that, which understates the entropy of what is loosely bound.", "°C": [200, 300, 400], "forward": {"rev-vdW-DF2_zero_point_change_to_the_top_eV": -0.25, "rev-vdW-DF2_prefactor_over_the_top_at_300_°C_per_s": "8.0e+11", "log10_rate_constant_per_s": {"rev-vdW-DF2": [5.8, 6.9, 7.8], "r²SCAN+rVV10": [5.3, 6.6, 7.4], "optB88-vdW": [4.6, 5.9, 6.9], "RPBE": [0.9, 2.9, 4.3], "range": [4.9, 4.0, 3.5], "range_without_RPBE": [1.2, 1.0, 0.9]}}, "backward": {"rev-vdW-DF2_zero_point_change_to_the_top_eV": -0.03, "rev-vdW-DF2_prefactor_over_the_top_at_300_°C_per_s": "8.3e+12", "log10_rate_constant_per_s": {"rev-vdW-DF2": [2.8, 4.6, 5.9], "r²SCAN+rVV10": [1.3, 3.4, 4.8], "optB88-vdW": [2.7, 4.5, 5.8], "RPBE": [2.3, 4.2, 5.5], "range": [1.5, 1.2, 1.1], "range_without_RPBE": [1.5, 1.2, 1.1]}}}, "in_rev-vdW-DF2": {"apart": {"Mo(C6H6)*": "Mo to 7 Mo", "Mo(cyclo[CCHCHCHCHCH])*": "Mo to 7 Mo; C to 2 Mo (×3); C to 1 Mo (×2)", "H*": "H to 2 Mo"}, "along_the_path": {"before": {"eV_against_the_top_on_the_structures_mesh": -0.67, "parting_C10–H11_Å": 1.13, "bonded": "Mo to 7 Mo; C to 1 Mo (×2); C to 2 Mo (×3); H to 1 Mo"}, "top": {"eV_against_the_top_on_the_structures_mesh": 0.0, "parting_C10–H11_Å": 1.74, "bonded": "Mo to 7 Mo; C to 1 Mo (×2); C to 2 Mo (×3); H to 1 Mo"}, "after": {"eV_against_the_top_on_the_structures_mesh": -1.0, "parting_C10–H11_Å": 2.98, "bonded": "Mo to 7 Mo; C to 1 Mo (×2); C to 2 Mo (×3); H to 2 Mo"}}, "at_the_top": {"bonds_to_the_slab_Å": {"Mo1–Mo(s)": [2.51, 2.58, 2.72, 2.73, 3.01, 3.02, 3.04], "C2–Mo(s)": [2.48], "C6–Mo(s)": [2.48], "C8–Mo(s)": [2.42, 2.56], "C10–Mo(s)": [2.17, 2.19], "H11–Mo(s)": [1.78], "C12–Mo(s)": [2.42, 2.56]}, "own_bonds_Å": {"Mo1–C2": 2.5, "Mo1–C4": 2.21, "C2–C4": 1.44, "Mo1–C6": 2.5, "C4–C6": 1.44, "C6–C8": 1.46, "C8–C10": 1.45, "C2–C12": 1.46, "C10–C12": 1.44}, "bader_charge_e": -1.12, "bader_charges_e": {"Mo1": 0.25, "C2": -0.21, "C4": -0.18, "C6": -0.21, "C8": -0.21, "C10": -0.36, "C12": -0.2}, "work_function_eV": {"clean": 4.27, "with_it": 4.02}, "d_band_centre_of_the_bonded_atoms_when_clean_eV": -0.16, "largest_move_of_a_slab_atom_Å": 0.29, "wavenumbers_cm-1": "780i 120 147 166 185 185 212 233 263 346 357 402 513 551 561 640 694 728 758 786 824 871 922 936 963 1077 1095 1214 1267 1304 1331 1363 1368 1603 2994 2997 3030 3032 3071", "structure_Å": "Mo1 0.00 0.00 0.90; C2 -1.33 1.51 2.38; H3 -0.87 2.35 2.91; C4 -1.01 0.19 2.85; H5 -0.31 0.05 3.67; C6 -1.80 -0.92 2.38; H7 -1.69 -1.87 2.90; C8 -3.05 -0.66 1.66; H9 -3.81 -1.45 1.67; C10 -3.52 0.68 1.39; H11 -5.13 0.99 1.98; C12 -2.59 1.74 1.67; H13 -2.99 2.76 1.67; Mo(s) -0.05 0.00 -1.62; Mo(s) -2.61 0.50 -0.57; Mo(s) 1.62 1.97 -0.70; Mo(s) 0.78 -2.44 -0.69; Mo(s) -1.72 -1.98 0.13; Mo(s) -0.87 2.46 0.13; Mo(s) 2.42 -0.44 0.11; Mo(s) -5.33 1.03 0.21"}}, "run_times": ["a search for a fragment's poses with the learned potential PET-MAD (97 atoms): 901 s on 16 vCPUs (Intel Xeon).", "a search for a step's saddles with the learned potential PET-MAD (97 atoms): 1,115 s on 16 vCPUs (AMD EPYC).", "rev-vdW-DF2 search for a saddle and its ends in our DFT code, with the learned potential PET-MAD choosing the steps (97 atoms): 717 s on 16 vCPUs (AMD EPYC).", "rev-vdW-DF2 relaxation of a slab in our DFT code (84 atoms): 71 s on 16 vCPUs (Intel Xeon).", "rev-vdW-DF2 single point on a slab in our DFT code, with a search for lower electronic states, 3 runs (84 to 97 atoms): 73 to 802 s each on 16 vCPUs (AMD EPYC, Intel Xeon).", "r²SCAN+rVV10 single point on a slab in our DFT code, with a search for lower electronic states, 2 runs (84 to 97 atoms): 220 to 228 s each on 16 vCPUs (AMD EPYC).", "optB88-vdW single point on a slab in our DFT code, with a search for lower electronic states, 2 runs (84 to 97 atoms): 70 to 78 s each on 16 vCPUs (AMD EPYC).", "RPBE single point on a slab in our DFT code, with a search for lower electronic states, 2 runs (84 to 97 atoms): 80 to 92 s each on 16 vCPUs (AMD EPYC).", "searches for saddles and their ends with a learned potential, and not DFT (97 atoms): 15 s on one shared H100.", "rev-vdW-DF2 force constants of an adsorbate by finite differences in our DFT code, 3 runs (97 atoms): 722 to 1,289 s each on 16 vCPUs (Intel Xeon)."]}